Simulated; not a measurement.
{"formula": "CaCuAl3", "space_group": "Pnma", "property": "plasma frequency and Fermi velocity", "method": {"name": "r²SCAN", "program": "The DFT code and BoltzTraP2 26.3.1", "known_error": "In our tests on 28 metals, its plasma frequencies missed the measured ones by 13% in the median and were mostly too high, most of all in the magnets Fe and FeSn, at 1.7 and 2.6 times the measured."}, "notes": ["BoltzTraP2 interpolated the bands from 708 irreducible k-points. The sums over the Fermi surface are at 300 K, without spin–orbit coupling. The plasma frequency is Drude's, unscreened. All electrons are taken to have one mean free path λ, which isn't calculated. Correlations that make electrons heavier are left out."], "values": {"plasma_frequency_eV": 4.14, "rms_fermi_velocity_1e5_m_per_s": 6.7, "resistivity_times_mean_free_path_1e-16_ohm_m2": 20.4, "lowest_plasma_frequency_eV": 2.13, "highest_plasma_frequency_eV": 5.8, "resistivity_times_mean_free_path_along_best_axis_1e-16_ohm_m2": 10.8, "resistivity_times_mean_free_path_along_worst_axis_1e-16_ohm_m2": 63.1}, "structure": {"cell": {"a": 8.18, "b": 4.053, "c": 11.082}, "sites": [["Ca", "4c", 0.1809, 0.25, 0.0014], ["Cu", "4c", 0.1159, 0.25, 0.3657], ["Al", "4c", 0.0593, 0.25, 0.5893], ["Al", "4c", 0.3548, 0.25, 0.7225], ["Al", "4c", 0.3927, 0.25, 0.2784]], "relaxed_in": "r²SCAN", "starting_structure": "a calculated one from the Alexandria database"}, "ground_state": {"method": "r²SCAN", "program": "dft", "energy_above_hull_meV_per_atom": 23, "magnetic_order": "none"}, "notes_on_the_results": {"notes": ["The plasma frequency is 5.80 eV along b, 3.64 along a and 2.13 along c, with a root mean square of 4.14. On their own k-mesh, these sums have 0.27 states per eV and atom at the Fermi level.", "The resistivity times λ is 10.8 × 10⁻¹⁶ Ω m² along b, 25.7 along a and 63.1 along c, with a harmonic mean of 20.4."]}, "run_times": {"this_property": ["r²SCAN single point with band energies, 7 runs (20 atoms, 120 k-points): from 13 s (bands at 276 k-points) to 78 s (bands at 708 k-points) on 16 vCPUs, summing to 3.1 min.", "BoltzTraP2, band interpolation and Boltzmann transport, 4 runs (20 atoms, 10 bands): from 3 s (46 irreducible k-points) to 5 s (708 irreducible k-points) on 4 vCPUs (AMD EPYC), summing to 17 s.", "Together these used 50 vCPU-minutes."]}}